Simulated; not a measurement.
{"formula": "Zr2Al4C5", "space_group": "R-3m", "property": "vacancy", "of": {"defect": "Zr vacancy", "charge": 0}, "method": {"name": "r²SCAN supercell, relaxed in a fixed cell", "program": "dft", "known_error": "In 25 pure metals the vacancy's energy was 0.3 eV from the measured one on average and up to 1.1 eV off; no alloy or metallic compound was checked, and of magnetic compounds only two oxides, whose O vacancies were 0.3 and 0.9 eV too high."}, "notes": ["It is in a supercell of 99 atoms that repeats every 10.0 Å.", "In the compound the chemical potential of Zr is at most its element's, and wherever it is lower, the vacancy costs less by as much.", "The remaining notes are on the crystal's structure and ground state.", "A measured crystal that otherwise matches it is reported with a distortion to a lower symmetry, which the calculated one lacks."], "structure": {"cell": {"a": 3.343, "c": 41.014}, "sites": [["Zr", "6c", 0, 0, 0.3665], ["Al", "6c", 0, 0, 0.0891], ["Al", "6c", 0, 0, 0.1891], ["C", "3a", 0, 0, 0], ["C", "6c", 0, 0, 0.1363], ["C", "6c", 0, 0, 0.2662]], "relaxed_in": "r²SCAN", "starting_structure": "a measured one from the Crystallography Open Database"}, "values": {"formation_energy_with_its_atom_put_in_its_element_eV": 7.97, "the_same_with_no_atom_moved_eV": 9.67, "may_be_far_lower_in_a_larger_supercell": true, "element_as": "ω-Zr (space group P6/mmm, lower in r²SCAN than its usual form)", "change_of_net_moment_muB": 0.0}, "ground_state": {"method": "r²SCAN", "program": "dft", "energy_above_hull_meV_per_atom": 29, "magnetic_order": "none"}, "notes_on_the_results": {"notes": ["Relaxing moves the nearest atoms: 6 C by between 1.12 Å inwards and 0.15 Å outwards. That counts only the distance from the site, and the whole move is up to 2.50 Å. The distances that shorten by 0.4 Å or more, to under 3.6 Å, are 2 C–C from 3.35 to 1.35 Å, 1 C–Zr from 4.09 to 2.35 Å, 1 C–Zr from 5.28 to 3.05 Å, 1 C–Zr from 4.09 to 3.47 Å, 1 Al–C from 4.95 to 2.73 Å, 1 C–C from 3.36 to 2.65 Å and 2 more, which may include new bonds.", "A learned potential (PET-OMat) gave DFT its first guess. It also pushed the atoms around this vacancy to look for other minima, and the lowest that it reached in that way led DFT to the form that counts. Such a search can miss a still lower one. Two further starting structures for DFT had two opposite C inside the vacancy as a dimer, which published calculations find lowest in rock-salt carbides of Ti, Zr, Hf and V, though not of Nb or Ta (Smirnova et al., arXiv:2310.04841). Those gave no lower form. In our tests on two such carbides, the dimer fell by 1.6 and 1.9 eV against the symmetric vacancy between supercells of 64 and 216 atoms. So a lone vacancy may cost less than it does here, and dimers in unlike supercells can't be compared closely. Also relaxed: the same site from its first guess, 0.51 eV higher (its largest move is Al's 0.14 Å); the same site from a starting structure with a dimer, 1.19 eV higher (its largest move is C's 2.62 Å and its shortest new contact is C–C at 1.51 Å); the same site from a starting structure with a dimer, 1.34 eV higher (its largest move is C's 2.55 Å and its shortest new contact is C–C at 1.50 Å). That comparison is only on the relaxation's coarser k-points.", "The remaining notes are on the crystal's structure and ground state.", "The crystal's relaxation began in space group R3m with 11 atoms in the primitive cell, and ended within 0.03 Å of the higher symmetry of space group R-3m."]}, "run_times": {"this_property": ["The learned potential PET-OMat, relaxations of a supercell with a vacancy (98 atoms, 1 defect position): 79 s on 16 vCPUs (AMD EPYC).", "r²SCAN relaxation in a fixed cell, 5 runs (18 k-points): from 49 s (98 atoms, 4 steps) to 3.6 min (98 atoms, 7 steps) on 16 vCPUs, summing to 9.9 min.", "r²SCAN single point, 11 runs: from 37 s (98 atoms, 18 k-points) to 4.6 min (98 atoms, 144 k-points) on 16 vCPUs, summing to 23 min.", "r²SCAN single point (11 atoms, 162 k-points): 10 s on 4 vCPUs (AMD EPYC).", "Together these used 9.1 vCPU-hours.", "Its runs, timed or not, include those on the perfect crystal, but not any shared ones behind its element's energy."]}}